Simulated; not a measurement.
{"formula": "C8H14Cl4CuN4S2", "space_group": "P-1", "property": "effective masses", "method": {"name": "r²SCAN+rVV10 without spin–orbit coupling or phonons, as the bare bands' conductivity masses, averaged over each edge's carriers at 300 K", "program": "The DFT code and BoltzTraP2 26.3.1"}, "notes": ["A carrier's mass is the harmonic mean over directions.", "The distance to the next band is the least at one k-point, among the states within 0.1 eV of the edge.", "A density-of-states mass is that of one band with both spins which would hold as many carriers.", "The moments are held in their order, which a real crystal may have lost at 300 K. Another order, even of nearly the same energy, can halve or double a heavy mass.", "Values are capped at 50 mₑ. A heavier mass is only rough, and the interpolation's noise can make it far too light.", "Coordinates of k are in the reciprocal axes of the conventional cell.", "The remaining notes are on the crystal's structure and ground state.", "r²SCAN binds monovalent Cu in halides too weakly against divalent Cu and the metal, by 0.3 to 0.5 eV for each Cu atom in our tests against measurement. So it makes the real CuCl, CuBr and CuI unstable, and halides with less Cu too stable.", "Without a U, the gap in r²SCAN+rVV10 of a compound with moments on an open d shell can be several times too narrow.", "r²SCAN+rVV10 can choose the wrong magnetic order, or give one to a crystal that really has none."], "caution": "Some of these results are doubtful; see the notes after them.", "values": {"electron_mass_mₑ": 8.3, "electron_masses_by_direction_mₑ": {"along a": 3.1, "at 5° from [01−1]": 47, "at 22° from the normal to the ac plane": "over 50"}, "electron_density_of_states_mass_mₑ": 4.5, "effective_density_of_conduction_states_at_300_K_per_cm3": 2.4e+20, "conduction_bottom_at": "Γ", "distance_to_the_next_conduction_band_of_its_spin_eV": 0.01, "distance_to_the_conduction_bottom_of_the_other_spin_eV": 2.99, "hole_mass_mₑ": 17, "hole_masses_by_direction_mₑ": {"at 4° from [011]": 10, "at 22° from [1−10]": 18, "at 5° from [110]": 38}, "hole_density_of_states_mass_mₑ": 8.2, "effective_density_of_valence_states_at_300_K_per_cm3": 5.9e+20, "valence_top_at": "zone-boundary point k = (0.5, −0.5, 0)", "distance_to_the_next_valence_band_of_its_spin_eV": 0.0, "distance_to_the_valence_top_of_the_other_spin_eV": 0.01}, "structure": {"cell": {"a": 7.681, "b": 8.405, "c": 13.456, "alpha": 105.26, "beta": 100.24, "gamma": 102.46}, "sites": [["Cu", "2i", 0.0396, 0.0675, 0.2405], ["C", "2i", 0.1607, 0.722, 0.5383], ["C", "2i", 0.2337, 0.4015, 0.0148], ["C", "2i", 0.2912, 0.6799, 0.9815], ["C", "2i", 0.3054, 0.5531, 0.9005], ["C", "2i", 0.3468, 0.562, 0.7982], ["C", "2i", 0.3382, 0.7398, 0.5078], ["C", "2i", 0.4771, 0.1911, 0.6007], ["C", "2i", 0.492, 0.7068, 0.5524], ["N", "2i", 0.196, 0.2664, 0.0479], ["N", "2i", 0.2741, 0.3973, 0.9216], ["N", "2i", 0.3587, 0.7976, 0.4216], ["N", "2i", 0.4313, 0.1389, 0.6792], ["H", "2i", 0.1217, 0.8422, 0.5523], ["H", "2i", 0.051, 0.6245, 0.4743], ["H", "2i", 0.1776, 0.2815, 0.1226], ["H", "2i", 0.1696, 0.6854, 0.6104], ["H", "2i", 0.2122, 0.1537, 0.0053], ["H", "2i", 0.2251, 0.4917, 0.7326], ["H", "2i", 0.2741, 0.2841, 0.8699], ["H", "2i", 0.2521, 0.8249, 0.3773], ["H", "2i", 0.3073, 0.8127, 0.987], ["H", "2i", 0.3002, 0.124, 0.6871], ["H", "2i", 0.4585, 0.5046, 0.7834], ["H", "2i", 0.3868, 0.6953, 0.8], ["H", "2i", 0.4807, 0.3352, 0.3788], ["H", "2i", 0.4843, 0.9124, 0.2788], ["S", "2i", 0.2361, 0.6064, 0.0845], ["S", "2i", 0.3353, 0.2538, 0.513], ["Cl", "2i", 0.0135, 0.1393, 0.6803], ["Cl", "2i", 0.1272, 0.3548, 0.2843], ["Cl", "2i", 0.2562, 0.9875, 0.8462], ["Cl", "2i", 0.2899, 0.0179, 0.1906]], "relaxed_in": "r²SCAN+rVV10", "starting_structure": "a measured one from the Crystallography Open Database"}, "ground_state": {"method": "r²SCAN+rVV10", "program": "dft", "energy_above_hull_meV_per_atom": 198, "magnetic_order": "ferromagnetic", "kind_of_order_is_decided_in_this_method": false}, "notes_on_the_results": {"notes": ["Electrons, whose edge lies at Γ: 3.06 mₑ along a, 46.8 at 5° from [01−1] and 87 at 22° from the normal to the ac plane, with a harmonic mean of 8.33. Their density-of-states mass, that of one band with both spins which would hold as many carriers as all their valleys do, is 4.51 mₑ. At the edge's own wavevector, the next band of its spin lies 0.06 eV higher. Among the states within 0.1 eV of the edge, that vertical distance falls to about 0.01 eV. The other spin's edge lies about 2.99 eV higher.", "The gap of these bands, 0.64 eV, is well under HSE06's, 1.95, but HSE06 can overstate the gaps of such compounds, so either may be the nearer.", "The remaining notes are on the crystal's structure and ground state.", "The magnetic order is undecided, since the lowest states are too close to rank with confidence.", "The gap depends on the order: in r²SCAN+rVV10 and on the same k-points, another state, with opposed spins and no net moment, has a gap that is 0.08 eV wider."], "on_the_method": {"known_error": "We have no test on magnets or on crystals of molecules or on bands as narrow as its electrons' and holes', whose masses depend strongly on the functional, and whose real carriers often hop as small polarons."}}, "run_times": {"this_property": ["r²SCAN+rVV10 single point with band energies, 5 runs (66 atoms, 64 k-points, spin-polarised): from 2.4 min (bands at 27 k-points) to 6.3 min (bands at 320 k-points) on 16 vCPUs (Intel Xeon), summing to 22 min.", "BoltzTraP2, band interpolation and Boltzmann transport (66 atoms, 12 bands, 298 irreducible k-points): 8 s on 4 vCPUs (Intel Xeon).", "Together these used 5.9 vCPU-hours."]}}